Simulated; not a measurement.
{"formula": "MgFe2(PO4)2(OH)2·8H2O", "space_group": "P-1", "property": "band gap and magnetic moments under pressure", "method": {"name": "r²SCAN+U (U = 2.5 eV on Fe), from cells of slightly less and more volume with the shape and atoms relaxed, at 0 K", "program": "dft", "known_error": "In our tests of r²SCAN on nine mostly stiff crystals without moments, the gap's dE/d ln V was on average 1.0 eV from the measured one and its dE/dP 7 meV per GPa, though a soft crystal's error per GPa can be many times that, and those tests say nothing of a magnet's slopes."}, "notes": ["The remaining notes are on the crystal's structure and ground state.", "In our tests on oxides, the gap in r²SCAN with a U missed measured ones by 0.5 eV on average, and was about as often too wide as too narrow.", "r²SCAN+U can choose the wrong magnetic order, or give one to a crystal that really has none."], "caution": "Some of these results are doubtful; see the notes after them.", "values": {"gap_slope_with_pressure_meV_per_GPa": 8.9, "gap_slope_with_log_volume_eV": -0.47, "least_direct_gap_slope_with_log_volume_eV": -0.47, "log_moment_slope_with_log_volume": 0.04, "hydrostatic_bulk_modulus_GPa": 52.7}, "structure": {"cell": {"a": 5.361, "b": 7.236, "c": 10.196, "alpha": 73.61, "beta": 78.71, "gamma": 68.05}, "sites": [["Mg", "1a", 0, 0, 0], ["Fe", "1f", 0.5, 0, 0.5], ["Fe", "1g", 0, 0.5, 0.5], ["H", "2i", 0.0861, 0.5972, 0.0919], ["H", "2i", 0.0859, 0.3102, 0.3137], ["H", "2i", 0.179, 0.5072, 0.7315], ["H", "2i", 0.2212, 0.6173, 0.9416], ["H", "2i", 0.3586, 0.9603, 0.7971], ["H", "2i", 0.4233, 0.6491, 0.1859], ["H", "2i", 0.4745, 0.9856, 0.1196], ["H", "2i", 0.4774, 0.4276, 0.2749], ["H", "2i", 0.4848, 0.6735, 0.4833], ["P", "2i", 0.0911, 0.93, 0.327], ["O", "2i", 0.0001, 0.5386, 0.6994], ["O", "2i", 0.077, 0.6902, 0.0022], ["O", "2i", 0.1675, 0.7163, 0.4263], ["O", "2i", 0.1829, 0.9059, 0.1786], ["O", "2i", 0.216, 0.9564, 0.657], ["O", "2i", 0.241, 0.0541, 0.3611], ["O", "2i", 0.3668, 0.2988, 0.4922], ["O", "2i", 0.3669, 0.9747, 0.8885], ["O", "2i", 0.4415, 0.4895, 0.8003]], "relaxed_in": "r²SCAN+U (U = 2.5 eV on Fe)", "starting_structure": "a measured one from the Crystallography Open Database"}, "ground_state": {"method": "r²SCAN+U", "program": "dft", "energy_above_hull_meV_per_atom": 0, "band_gap_eV": 2.76, "magnetic_order": "antiferromagnetic"}, "notes_on_the_results": {"notes": ["With 2% less and more volume (steps of 0.02 in ln V), and the shape and atoms relaxed, in the same magnetic order, the pressure changes by +1.11 and −1.00 GPa, which is a bulk modulus of 52.7 GPa. Each 1% of volume changes a by 0.18%, b by 0.36% and c by 0.38%, and the angles too.", "The r²SCAN+U gap changes by +7 meV when squeezed and by −11 meV when stretched, so dE/d ln V is −0.47 eV and dE/dP is 8.9 meV per GPa.", "The gap stays direct, so the least direct gap has nearly the same slope.", "The integral of the spin density's size, which is 0.23 μB per atom, changes by −0.08% when squeezed and by +0.08% when stretched, so d ln m/d ln V is 0.04.", "A slope of under 1 eV in the volume is within the method's error, so even its sign is unsure."]}, "run_times": {"this_property": ["r²SCAN+U relaxation in a fixed cell, 9 runs (82 atoms, 60 k-points, spin-polarised): from 61 s (1 step) to 3.2 min (7 steps) on 16 vCPUs (AMD EPYC), summing to 22 min.", "r²SCAN+U single point with band energies, 3 runs (82 atoms, 60 k-points, spin-polarised): from 1.8 min (bands at 66 k-points) to 2.0 min (bands at 65 k-points) on 16 vCPUs (AMD EPYC), summing to 5.7 min.", "Together these used 7.4 vCPU-hours."]}}